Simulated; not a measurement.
{"series": "Ti(CH3CH(CH2)O)(CH3CH(CH3)O)* → Ti(CH3CH(CH3)O)* + CH3CH(CH2)O*, on the clean faces of conductors", "what_changes": "the face", "about": "These values are gathered from the members' own records, and the series may have further members that aren't given here. A pair of members is compared in the methods that have both. The methods disagree on it if two put it in opposite orders, each by more than any stated margin, and it's otherwise too close to tell if one is within that margin. Signs are counted likewise. A percentage is null where the mean size is within the margin. Agreement between methods doesn't show that they're right.", "quantities": [{"quantity": "the reaction's energy, in eV", "methods_and_checks": ["Plane-wave PAW DFT. rev-vdW-DF2 made the structures and vibrations, from starts that learned potentials proposed, and r²SCAN+rVV10, optB88-vdW and RPBE are single points on those structures. optB88-vdW is close kin to rev-vdW-DF2, so their agreement shows little, and RPBE has no dispersion, so it binds large fragments too weakly. A star marks what is adsorbed. Each fragment is alone in its cell on a clean face, where a film that grows is crowded and rough. Energies are electronic, with no zero-point energy unless they say so. Against 9 binding energies of H, O and small molecules on Ru, Rh and Ir, derived from measurements, the mean absolute error was 0.33 eV (29% of the mean size) in rev-vdW-DF2, 0.49 (43%) in r²SCAN+rVV10, 0.33 (29%) in optB88-vdW and 0.29 (25%) in RPBE. In rev-vdW-DF2, all of them were too strong. RPBE's error is mostly that of NH₃ and two alkanes, which it binds too weakly or not at all. In rev-vdW-DF2, 7 differences between them of over 0.2 eV (0.61 on average) were 25% off, and 100% had the right sign. So rev-vdW-DF2 missed our pass mark (0.2 eV and 25%, with differences under 50% off and 85% right in sign). Trends between faces are barely tested. No measured case had a halogen, a precursor or a large ligand, or was on Mo or a compound. In all 26 whole reactions that were checked against tabulated enthalpies (of metal halides, carbonyls and RuO₄), all four methods put the way from the gaseous precursor to the film too far uphill, by a mean 1.6 to 1.9 eV a molecule (47% to 57% of the mean size). Their spread doesn't show this error, and how it's shared among the steps is unknown."], "members": [{"member": "C54-TiSi₂(131)", "rev-vdW-DF2": 0.86, "r²SCAN+rVV10": 0.93, "optB88-vdW": 0.93, "RPBE": 0.84}, {"member": "Ti₅Si₃(0001)", "note": "Ti(CH3CH(CH2)O)(CH3CH(CH3)O)* has no spin in r²SCAN+rVV10, which would make the slab a stronger magnet. Its energy includes rev-vdW-DF2's change with spin less the clean slab's, of -0.04 eV. Ti(CH3CH(CH2)O)(CH3CH(CH3)O)* had the program's warning on its electronic state: unconfirmed state. Ti(CH3CH(CH3)O)* has no spin in r²SCAN+rVV10, which would make the slab a stronger magnet. Its energy includes rev-vdW-DF2's change with spin less the clean slab's, of -0.05 eV. Ti(CH3CH(CH3)O)* had the program's warning on its electronic state: unconfirmed state. CH3CH(CH2)O* has no spin in r²SCAN+rVV10, which would make the slab a stronger magnet. Its energy includes rev-vdW-DF2's change with spin less the clean slab's, of -0.02 eV. CH3CH(CH2)O* had the program's warning on its electronic state: unconfirmed state.", "rev-vdW-DF2": 0.44, "r²SCAN+rVV10": 0.5, "optB88-vdW": 0.48, "RPBE": 0.49}], "agreement": {"margin": 0.05, "all methods but RPBE": {"on_each_member's_sign": {"agree": 2, "disagree": 0}, "on_each_pair's_order": {"agree": 1, "disagree": 0}}, "all methods": {"on_each_member's_sign": {"agree": 2, "disagree": 0}, "on_each_pair's_order": {"agree": 1, "disagree": 0}}, "r²SCAN+rVV10 against rev-vdW-DF2": {"on_each_member's_sign": {"agree": 2, "disagree": 0}, "on_each_pair's_order": {"agree": 1, "disagree": 0}, "mean_difference": 0.065, "mean_absolute_difference_as_percent_of_the_mean_size": 10.0, "mean_absolute_difference_in_changes_between_members_as_percent_of_their_mean_size": 2.4}, "optB88-vdW against rev-vdW-DF2": {"on_each_member's_sign": {"agree": 2, "disagree": 0}, "on_each_pair's_order": {"agree": 1, "disagree": 0}, "mean_difference": 0.055, "mean_absolute_difference_as_percent_of_the_mean_size": 8.5, "mean_absolute_difference_in_changes_between_members_as_percent_of_their_mean_size": 7.1}, "RPBE against rev-vdW-DF2": {"on_each_member's_sign": {"agree": 2, "disagree": 0}, "on_each_pair's_order": {"agree": 1, "disagree": 0}, "mean_difference": 0.015, "mean_absolute_difference_as_percent_of_the_mean_size": 5.4, "mean_absolute_difference_in_changes_between_members_as_percent_of_their_mean_size": 16.7}}}, {"quantity": "the barrier, as the rise from the reactants to the highest of them, the top and the products, in eV", "methods_and_checks": ["Plane-wave PAW DFT. rev-vdW-DF2 made the structures and vibrations, from starts that learned potentials proposed, and r²SCAN+rVV10, optB88-vdW and RPBE are single points on those structures. optB88-vdW is close kin to rev-vdW-DF2, so their agreement shows little, and RPBE has no dispersion, so it binds large fragments too weakly. A star marks what is adsorbed. Each fragment is alone in its cell on a clean face, where a film that grows is crowded and rough. Energies are electronic, with no zero-point energy unless they say so. Against 15 barriers of small molecules on Ru, Rh, Ir and NiAl, derived from measurements (three are those of functionals that match molecular beams, one of them RPBE), the mean absolute error was 0.41 eV (46% of the mean size) in rev-vdW-DF2, 0.50 (55%) in r²SCAN+rVV10, 0.35 (39%) in optB88-vdW and 0.16 (18%) in RPBE. On average rev-vdW-DF2 put the 7 from the gas 0.56 eV (77%) too low, the 5 splittings on the surface 0.29 eV (31%) too low and the 3 recombinations 0.28 eV (22%) too high. In rev-vdW-DF2, 29 differences between them of over 0.2 eV (0.87 on average) were 58% off, and 86% had the right sign. So rev-vdW-DF2 missed our pass mark (0.2 eV and 25%, with differences under 50% off and 85% right in sign). RPBE met it. Trends between faces are barely tested. No measured case had a halogen, a precursor or a large ligand, or was on Mo or a silicide. In all 26 whole reactions that were checked against tabulated enthalpies (of metal halides, carbonyls and RuO₄), all four methods put the way from the gaseous precursor to the film too far uphill, by a mean 1.6 to 1.9 eV a molecule (47% to 57% of the mean size). Their spread doesn't show this error, and how it's shared among the steps is unknown."], "members": [{"member": "C54-TiSi₂(131)", "rev-vdW-DF2": 1.61, "r²SCAN+rVV10": 1.76, "optB88-vdW": 1.58, "RPBE": 1.64}, {"member": "Ti₅Si₃(0001)", "note": "Ti(CH3CH(CH2)O)(CH3CH(CH3)O)* has no spin in r²SCAN+rVV10, which would make the slab a stronger magnet. Its energy includes rev-vdW-DF2's change with spin less the clean slab's, of -0.04 eV. Ti(CH3CH(CH2)O)(CH3CH(CH3)O)* had the program's warning on its electronic state: unconfirmed state. Ti(CH3CH(CH3)O)* has no spin in r²SCAN+rVV10, which would make the slab a stronger magnet. Its energy includes rev-vdW-DF2's change with spin less the clean slab's, of -0.05 eV. Ti(CH3CH(CH3)O)* had the program's warning on its electronic state: unconfirmed state. CH3CH(CH2)O* has no spin in r²SCAN+rVV10, which would make the slab a stronger magnet. Its energy includes rev-vdW-DF2's change with spin less the clean slab's, of -0.02 eV. CH3CH(CH2)O* had the program's warning on its electronic state: unconfirmed state. The top has no spin in r²SCAN+rVV10, which would make the slab a stronger magnet. Its energy includes rev-vdW-DF2's change with spin less the clean slab's, of -0.03 eV. The top had the program's warning on its electronic state: unconfirmed state.", "rev-vdW-DF2": 1.6, "r²SCAN+rVV10": 1.76, "optB88-vdW": 1.61, "RPBE": 1.49}], "agreement": {"margin": 0.05, "all methods but RPBE": {"on_each_member's_sign": {"agree": 2, "disagree": 0}, "on_each_pair's_order": {"agree": 0, "disagree": 0, "too_close_to_tell": 1}}, "all methods": {"on_each_member's_sign": {"agree": 2, "disagree": 0}, "on_each_pair's_order": {"agree": 0, "disagree": 0, "too_close_to_tell": 1}}, "r²SCAN+rVV10 against rev-vdW-DF2": {"on_each_member's_sign": {"agree": 2, "disagree": 0}, "on_each_pair's_order": {"agree": 0, "disagree": 0, "too_close_to_tell": 1}, "mean_difference": 0.155, "mean_absolute_difference_as_percent_of_the_mean_size": 9.7, "mean_absolute_difference_in_changes_between_members_as_percent_of_their_mean_size": null}, "optB88-vdW against rev-vdW-DF2": {"on_each_member's_sign": {"agree": 2, "disagree": 0}, "on_each_pair's_order": {"agree": 0, "disagree": 0, "too_close_to_tell": 1}, "mean_difference": -0.01, "mean_absolute_difference_as_percent_of_the_mean_size": 1.2, "mean_absolute_difference_in_changes_between_members_as_percent_of_their_mean_size": null}, "RPBE against rev-vdW-DF2": {"on_each_member's_sign": {"agree": 2, "disagree": 0}, "on_each_pair's_order": {"agree": 0, "disagree": 0, "too_close_to_tell": 1}, "mean_difference": -0.04, "mean_absolute_difference_as_percent_of_the_mean_size": 4.4, "mean_absolute_difference_in_changes_between_members_as_percent_of_their_mean_size": null}}}]}